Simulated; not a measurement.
{"material": "amorphous Zr₀.₇Si₀.₃O₂ on GaN", "family": "amorphous insulators on GaN and silicon carbide", "design": {"channel": "GaN", "host": "Zr", "guest": "Si", "share": 0.3, "nitrogen": 0}, "what": "one cell of amorphous Zr₀.₇Si₀.₃O₂", "formula": "Zr24O68Si10", "method": "Quenched from the melt with the learned potential PET-MAD, which also gave the vibrations, and relaxed with its cell in r²SCAN (our DFT code). The gap with vibrations is from one snapshot, so its difference from the gap at rest is noisy. A gap is at Γ. It passes over one filled level for every 20 anions, and up to as many empty ones that are spread over fewer than ten atoms. The optical permittivity is from r²SCAN in VASP.", "check_against_measurements": {"summary": "Barriers for holes were compared with 18 photoemission values from three groups, mostly of simple oxides on GaN. A change of insulator within one group's values was 0.63 eV off, against 1.03 eV for predicting no change, but among the metal oxides alone it was hardly better than predicting no change. Barriers for electrons failed the same check (1.6 eV off, no better than no change), and oxynitrides, the interface's own dipole and the other properties are unchecked.", "properties": {"barrier for holes": {"bar": "missed, with an error in a change of 0.63 eV, where 0.5 was allowed and predicting no change gives 1.03", "least_change_taken_as_resolved": "0.65 eV"}}, "failed": {"barrier for electrons": "an error in a change of 1.63 eV, against a bar of 0.50 and 1.60 for predicting no change"}}, "known_limit": "Against 12 measured cases on GaN and SiC, ten of this method's conduction edges were within about 0.8 eV, as often high as low. MgO's was about 3 eV too low, and that of an oxide of Al and Ti 1.5 eV too high. So a change in the barrier for electrons between insulators was no better than predicting none.", "caveats": ["By our own rule, a cell is partly crystallised if its cations' strongest Bragg peak is over half a perfect crystal's. Glassy ones have 0.15 to 0.4 of it, and some lie between.", "The hybrid's gaps of these glasses can miss those of real films by about 2 eV either way. Silica's is 9.9 eV against a measured 8.9 (Afanas'ev and Stesmans, 2000), and MgO's barriers on GaN are 2.3 eV for holes and 0.1 for electrons, against a measured 1.2 and 2.8 (Supardan and colleagues, 2019)."], "quench_ps": 14.1, "partly_crystallised": false, "density_g_cm3": 4.641, "optical_permittivity_zz": 3.904, "gap_ev": {"r2scan": 4.407, "hse06": 5.536, "dielectric_dependent_pbe0": 6.369, "dielectric_dependent_pbe0_with_vibrations": 6.123}, "cations": {"Si": {"anions_around": 4.0, "median_bond_angstrom": 1.632}, "Zr": {"anions_around": 6.5, "median_bond_angstrom": 2.149}}, "largest_force_left_ev_angstrom": 0.046, "structure_from_learned_potential": {"lattice_angstrom": [[10.882, 0.0, 0.0], [0.0, 10.882, 0.0], [0.0, 0.0, 10.882]], "sites_fractional": [["O", 0.9004, 0.3315, 0.1343], ["O", 0.7836, 0.4823, 0.3339], ["O", 0.551, 0.1015, 0.6449], ["O", 0.9933, 0.4213, 0.7716], ["Zr", 0.5587, 0.4449, 0.8952], ["Zr", 0.8411, 0.5824, 0.5108], ["O", 0.7361, 0.446, 0.9492], ["Zr", 0.2111, 0.139, 0.9408], ["O", 0.5007, 0.3278, 0.7444], ["O", 0.7242, 0.8285, 0.9231], ["Si", 0.0817, 0.9402, 0.1186], ["O", 0.536, 0.9843, 0.9528], ["Zr", 0.4602, 0.5956, 0.1445], ["O", 0.7737, 0.0422, 0.0152], ["O", 0.5943, 0.6411, 0.2813], ["Si", 0.1882, 0.5884, 0.299], ["Zr", 0.9034, 0.0421, 0.8679], ["Zr", 0.0681, 0.812, 0.6394], ["O", 0.3746, 0.7489, 0.0718], ["Zr", 0.3953, 0.9414, 0.1001], ["O", 0.2709, 0.9405, 0.9533], ["Zr", 0.7805, 0.2718, 0.0175], ["O", 0.0135, 0.871, 0.4686], ["Si", 0.724, 0.1503, 0.3127], ["O", 0.7223, 0.0214, 0.7773], ["O", 0.0377, 0.0345, 0.0118], ["O", 0.0845, 0.8008, 0.0608], ["O", 0.9365, 0.6011, 0.027], ["O", 0.5676, 0.4272, 0.2049], ["O", 0.342, 0.0322, 0.433], ["O", 0.2756, 0.5415, 0.1864], ["O", 0.1812, 0.2288, 0.5998], ["O", 0.3724, 0.8577, 0.2891], ["Si", 0.4818, 0.6945, 0.7154], ["O", 0.111, 0.0754, 0.391], ["O", 0.4166, 0.4363, 0.0274], ["O", 0.2173, 0.7472, 0.5415], ["O", 0.9752, 0.6471, 0.6232], ["O", 0.6194, 0.1975, 0.4065], ["O", 0.1492, 0.2585, 0.0657], ["Zr", 0.9564, 0.3651, 0.3089], ["Zr", 0.2427, 0.7526, 0.9308], ["Si", 0.6978, 0.0709, 0.6374], ["Si", 0.4531, 0.967, 0.3551], ["O", 0.5666, 0.8153, 0.7214], ["O", 0.2122, 0.9799, 0.1822], ["O", 0.5731, 0.4588, 0.4466], ["Zr", 0.896, 0.3261, 0.6492], ["O", 0.1516, 0.733, 0.2929], ["Zr", 0.2594, 0.2162, 0.4072], ["Zr", 0.5063, 0.1293, 0.8298], ["O", 0.5717, 0.9009, 0.4081], ["O", 0.6821, 0.2015, 0.1788], ["O", 0.8283, 0.6598, 0.8134], ["O", 0.7286, 0.7079, 0.5701], ["O", 0.4336, 0.6612, 0.5768], ["O", 0.7676, 0.0042, 0.3097], ["O", 0.395, 0.2937, 0.5269], ["Zr", 0.003, 0.5861, 0.8364], ["Si", 0.6357, 0.4959, 0.3196], ["O", 0.7709, 0.9717, 0.5545], ["O", 0.7508, 0.4383, 0.6167], ["O", 0.552, 0.5727, 0.767], ["Si", 0.1047, 0.1095, 0.6505], ["O", 0.9677, 0.1345, 0.5902], ["O", 0.9279, 0.902, 0.7451], ["O", 0.5868, 0.2553, 0.9607], ["O", 0.0787, 0.1214, 0.7981], ["Si", 0.6667, 0.935, 0.0111], ["Zr", 0.7615, 0.649, 0.9857], ["O", 0.8587, 0.2198, 0.8567], ["O", 0.1633, 0.9779, 0.6246], ["O", 0.165, 0.568, 0.9506], ["O", 0.9544, 0.4135, 0.4989], ["O", 0.2618, 0.5095, 0.6513], ["O", 0.3636, 0.7178, 0.8039], ["Zr", 0.4899, 0.2405, 0.1553], ["O", 0.5774, 0.6102, 0.0095], ["O", 0.2505, 0.332, 0.8704], ["Zr", 0.2262, 0.4162, 0.0344], ["O", 0.3363, 0.1395, 0.7852], ["Zr", 0.3086, 0.3349, 0.6928], ["O", 0.1237, 0.3139, 0.3397], ["O", 0.8535, 0.717, 0.3572], ["O", 0.7971, 0.7538, 0.1403], ["O", 0.7438, 0.2116, 0.6188], ["O", 0.4782, 0.0603, 0.2367], ["Zr", 0.9691, 0.709, 0.1943], ["Zr", 0.5854, 0.3133, 0.5558], ["Zr", 0.7498, 0.8149, 0.7149], ["Zr", 0.1919, 0.9057, 0.3768], ["O", 0.8591, 0.2034, 0.3573], ["Si", 0.2937, 0.6177, 0.5517], ["O", 0.9931, 0.9147, 0.2372], ["O", 0.3568, 0.2787, 0.2647], ["O", 0.3817, 0.1427, 0.0327], ["O", 0.6051, 0.8806, 0.1387], ["O", 0.1068, 0.7414, 0.8055], ["Zr", 0.9288, 0.0258, 0.4266], ["O", 0.0471, 0.5392, 0.2679], ["Zr", 0.6999, 0.8152, 0.3021], ["O", 0.2673, 0.5523, 0.4182]]}, "structure_after_r2scan": {"lattice_angstrom": [[11.094, -0.125, 0.142], [-0.125, 10.661, 0.049], [0.142, 0.049, 10.767]], "sites_fractional": [["O", 0.909, 0.3218, 0.1255], ["O", 0.7927, 0.4946, 0.2938], ["O", 0.5572, 0.0947, 0.6479], ["O", 0.9962, 0.4214, 0.7708], ["Zr", 0.5691, 0.4454, 0.889], ["Zr", 0.8173, 0.5764, 0.509], ["O", 0.7403, 0.4466, 0.9565], ["Zr", 0.2097, 0.1332, 0.9345], ["O", 0.5012, 0.3203, 0.7453], ["O", 0.7225, 0.8265, 0.9275], ["Si", 0.0823, 0.9405, 0.1205], ["O", 0.538, 0.984, 0.9559], ["Zr", 0.4621, 0.5974, 0.143], ["O", 0.7733, 0.0448, 0.0145], ["O", 0.5935, 0.6423, 0.2789], ["Si", 0.1899, 0.5972, 0.3], ["Zr", 0.9062, 0.039, 0.8661], ["Zr", 0.057, 0.8007, 0.6405], ["O", 0.3761, 0.749, 0.067], ["Zr", 0.3888, 0.942, 0.0993], ["O", 0.2699, 0.9374, 0.949], ["Zr", 0.7835, 0.2688, 0.0152], ["O", 0.0149, 0.8715, 0.4671], ["Si", 0.7243, 0.1542, 0.3107], ["O", 0.7322, 0.0151, 0.7744], ["O", 0.0386, 0.0289, 0.0067], ["O", 0.0841, 0.7964, 0.0676], ["O", 0.933, 0.5962, 0.0495], ["O", 0.5622, 0.4251, 0.212], ["O", 0.3441, 0.0457, 0.4335], ["O", 0.2786, 0.5467, 0.1883], ["O", 0.1858, 0.2316, 0.5935], ["O", 0.3697, 0.8636, 0.2926], ["Si", 0.4796, 0.7021, 0.7125], ["O", 0.1152, 0.0813, 0.3863], ["O", 0.4267, 0.4326, 0.0269], ["O", 0.2158, 0.7501, 0.5478], ["O", 0.9523, 0.6546, 0.6033], ["O", 0.6176, 0.1979, 0.4036], ["O", 0.1496, 0.2479, 0.0672], ["Zr", 0.9557, 0.3691, 0.3012], ["Zr", 0.2403, 0.7468, 0.9311], ["Si", 0.7001, 0.0588, 0.6342], ["Si", 0.451, 0.9765, 0.3547], ["O", 0.5689, 0.8217, 0.7278], ["O", 0.2113, 0.9831, 0.1781], ["O", 0.6244, 0.4657, 0.4533], ["Zr", 0.8891, 0.322, 0.6586], ["O", 0.1526, 0.7435, 0.2994], ["Zr", 0.2582, 0.2294, 0.3973], ["Zr", 0.4979, 0.1268, 0.8301], ["O", 0.5644, 0.9113, 0.411], ["O", 0.6822, 0.2072, 0.1769], ["O", 0.8393, 0.6573, 0.8293], ["O", 0.7077, 0.6888, 0.5905], ["O", 0.433, 0.6723, 0.5714], ["O", 0.7657, 0.0066, 0.3074], ["O", 0.4041, 0.305, 0.5197], ["Zr", 0.0045, 0.5721, 0.8674], ["Si", 0.647, 0.4988, 0.3085], ["O", 0.7712, 0.9551, 0.5519], ["O", 0.7411, 0.4243, 0.6552], ["O", 0.5371, 0.5732, 0.7644], ["Si", 0.1048, 0.1088, 0.6405], ["O", 0.9704, 0.1325, 0.585], ["O", 0.9302, 0.8957, 0.7476], ["O", 0.5904, 0.2532, 0.958], ["O", 0.0804, 0.1174, 0.7909], ["Si", 0.6647, 0.936, 0.0135], ["Zr", 0.7647, 0.6501, 0.0011], ["O", 0.8607, 0.219, 0.8478], ["O", 0.162, 0.9754, 0.6097], ["O", 0.1661, 0.5578, 0.967], ["O", 0.9239, 0.4113, 0.4928], ["O", 0.2654, 0.5099, 0.6528], ["O", 0.3588, 0.7237, 0.7986], ["Zr", 0.492, 0.2449, 0.1444], ["O", 0.5821, 0.6105, 0.0073], ["O", 0.2572, 0.3303, 0.8729], ["Zr", 0.2383, 0.4038, 0.046], ["O", 0.3339, 0.1348, 0.7756], ["Zr", 0.314, 0.3328, 0.6902], ["O", 0.1213, 0.3252, 0.341], ["O", 0.838, 0.7254, 0.371], ["O", 0.8003, 0.7637, 0.1483], ["O", 0.7487, 0.1999, 0.6012], ["O", 0.4756, 0.0675, 0.2302], ["Zr", 0.9636, 0.7131, 0.2095], ["Zr", 0.5929, 0.3079, 0.5604], ["Zr", 0.7509, 0.8057, 0.7224], ["Zr", 0.1973, 0.9116, 0.3965], ["O", 0.8583, 0.2052, 0.3523], ["Si", 0.2952, 0.6226, 0.5532], ["O", 0.9857, 0.9225, 0.2363], ["O", 0.3446, 0.2865, 0.2394], ["O", 0.3823, 0.1438, 0.0203], ["O", 0.6037, 0.8796, 0.1437], ["O", 0.104, 0.7235, 0.8064], ["Zr", 0.931, 0.0229, 0.4177], ["O", 0.0505, 0.5461, 0.2735], ["Zr", 0.6923, 0.8223, 0.3075], ["O", 0.2679, 0.5588, 0.4185]]}, "run_times": ["r²SCAN and HSE06 on the channel's crystal in our DFT code (4 atoms): 11 s on 16 vCPUs (Intel Xeon).", "melt, quench and vibrations of the glass with PET-MAD, 6 runs (102 atoms): 1,764 to 1,959 s each on 4 vCPUs (AMD EPYC).", "r²SCAN relaxation of the glass in our DFT code, 6 runs (102 atoms): 129 to 312 s each on 16 vCPUs (AMD EPYC, Intel Xeon).", "levels of the glass in our DFT code, once with HSE06 and twice with dielectric-dependent PBE0, 6 runs (102 atoms): 191 to 314 s each on 16 vCPUs (AMD EPYC, Intel Xeon).", "melt and quench of the insulator on the channel with PET-MAD, 10 runs (288 atoms): 679 to 1,667 s each on 16 vCPUs (AMD EPYC, Intel Xeon).", "r²SCAN relaxation of the stack in our DFT code, 10 runs (378 atoms): 365 to 804 s each on 16 vCPUs (AMD EPYC, Intel Xeon)."]}